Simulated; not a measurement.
{"formula": "CeBi2Cu2O4S2", "space_group": "I4/mmm", "property": "a calculation that gave no result", "of": {"calculation": "magnetocrystalline anisotropy", "settings": {"functional": "r2SCAN", "self-consistent": false}}, "method": {"name": "magnetocrystalline anisotropy, for the crystal as relaxed in r²SCAN", "program": "dft"}, "notes": ["The remaining notes are on the crystal's structure and ground state.", "r²SCAN leaves the 4f electron of trivalent Ce at the Fermi level, which can make an insulator a metal. A partly filled 4f shell has several states in r²SCAN, and a calculation can end in one that is up to 0.1 eV per atom above the lowest. r²SCAN binds monovalent Cu in oxides too weakly against divalent Cu and the metal, by about 0.1 eV for each Cu atom in our test against measurement. So it makes Cu₂O unstable against CuO and Cu, though the real one is stable.", "Without a U, r²SCAN can turn an insulating oxide or halide with moments into a metal."], "caution": "The crystal's structure or ground state is in some doubt; see the notes after the results.", "structure": {"cell": {"a": 3.872, "c": 22.933}, "sites": [["Ce", "2a", 0, 0, 0], ["Bi", "4e", 0, 0, 0.3864], ["Cu", "4d", 0, 0.5, 0.25], ["O", "8g", 0, 0.5, 0.0606], ["S", "4e", 0, 0, 0.1896]], "relaxed_in": "r²SCAN", "starting_structure": "a calculated one from the Alexandria database"}, "ground_state": {"method": "r²SCAN", "program": "dft", "energy_above_hull_meV_per_atom": 10, "magnetic_order": "ferrimagnetic", "kind_of_order_is_decided_in_this_method": false}, "notes_on_the_results": {"notes": ["The anisotropy is not settled, since the spins' response to spin–orbit coupling could not be solved.", "The remaining notes are on the crystal's structure and ground state.", "The magnetic order is undecided, since the lowest states are too close to rank with confidence. DFT often gives a metal weak moments that the real one lacks, so this one's may not be real."]}, "run_times": {"this_calculation": ["r²SCAN single point with force-theorem magnetic anisotropy, stopped by an error (22 atoms, 196 k-points, spin-polarised): 8.0 min on 16 vCPUs (Intel Xeon)."]}}